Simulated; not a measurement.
{"formula": "Hf2Fe2RhIrAl2", "space_group": "P-4m2", "property": "band gap under pressure", "method": {"name": "r²SCAN, from cells of slightly less and more volume with the shape and atoms relaxed, at 0 K", "program": "dft", "known_error": "In our tests of r²SCAN on nine mostly stiff crystals without moments, the gap's dE/d ln V was on average 1.0 eV from the measured one and its dE/dP 7 meV per GPa, though a soft crystal's error per GPa can be many times that."}, "notes": ["The slopes leave out spin–orbit coupling, which can change them.", "The remaining notes are on the crystal's structure and ground state.", "r²SCAN puts the magnetic metals Cr, Fe and Co too low in energy beside many of their compounds, so one that has been made can seem unstable, most of all where that element is among its competing phases.", "In an intermetallic compound, boride, carbide or silicide of a transition metal, the gap in r²SCAN can be too wide as well as too narrow."], "caution": "Some of these results are doubtful; see the notes after them.", "values": {"gap_slope_with_pressure_meV_per_GPa": 2.8, "gap_slope_with_log_volume_eV": -0.57, "least_direct_gap_slope_with_log_volume_eV": -0.59, "hydrostatic_bulk_modulus_GPa": 207}, "structure": {"cell": {"a": 4.337, "c": 6.134}, "sites": [["Hf", "2g", 0, 0.5, 0.2477], ["Fe", "1a", 0, 0, 0], ["Fe", "1c", 0.5, 0.5, 0.5], ["Rh", "1b", 0.5, 0.5, 0], ["Ir", "1d", 0, 0, 0.5], ["Al", "2g", 0, 0.5, 0.749]], "relaxed_in": "r²SCAN", "starting_structure": "a calculated one from the Open Quantum Materials Database"}, "ground_state": {"method": "r²SCAN", "program": "dft", "energy_above_hull_meV_per_atom": 79, "band_gap_eV": 0.28, "band_gap_with_spin_orbit_eV": 0.24, "magnetic_order": "none"}, "notes_on_the_results": {"notes": ["With 1% less and more volume (steps of 0.01 in ln V), and the shape and atoms relaxed, the pressure changes by +2.12 and −2.03 GPa, which is a bulk modulus of 207 GPa. Each 1% of volume changes a by 0.33% and c by 0.34%.", "The r²SCAN gap changes by +6 meV when squeezed and by −6 meV when stretched, so dE/d ln V is −0.57 eV and dE/dP is 2.8 meV per GPa.", "The least direct gap changes by +6 meV when squeezed and by −6 meV when stretched, so its dE/d ln V is −0.59 eV and its dE/dP is 2.8 meV per GPa.", "A slope of under 1 eV in the volume is within the method's error, so even its sign is unsure."]}, "run_times": {"this_property": ["r²SCAN relaxation in a fixed cell, 5 runs (8 atoms, 360 k-points): from 17 s (1 step) to 26 s (3 steps) on 4 vCPUs (Intel Xeon), summing to 1.8 min.", "r²SCAN single point with band energies, 2 runs (8 atoms, 245 k-points): 16 s (bands at 101 k-points) and 17 s (bands at 124 k-points) on 4 vCPUs (Intel Xeon).", "Together these used 9.3 vCPU-minutes."]}}